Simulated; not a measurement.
{"formula": "MgZnSeS", "space_group": "P3m1", "property": "point defect", "of": {"defect": "Li on Zn's site"}, "method": {"name": "HSE06 supercell at one k-point, with the atoms held where r²SCAN left them after a search in PBEsol, and corrected for its size", "program": "VASP 6.6.1, with our DFT code for the band gap and the permittivities, and pydefect 0.10.1 for the correction", "known_error": "Only two deep acceptors' levels were checked, which were 0.06 and 0.13 eV deeper than measured; it binds localised holes less deeply than our study in r²SCAN, by up to 2 eV in the widest gaps."}, "notes": ["Charges from +1 to −1 were calculated, in a supercell of 48 atoms whose images lie 10.4 Å apart. There, at one mean-value k-point, away from Γ, VASP relaxed ten defect structures with PBEsol, and then, with r²SCAN, the best at each charge that the defect held. A relaxation stops, often at its first step in the second functional, once it is predicted to gain under 4 meV more in the first or 8 meV in the second, and that gain is counted. One that runs out of steps may have up to 50 meV left. The size correction (after Kumagai and Oba) uses a static permittivity of 7.8 to 8.2 by axis.", "This Li has no valence electron left to give once the defect's charge is −1, so at +1 the further holes are on the host's atoms. Only the nearest neighbours are listed, so longer bonds may be left out.", "The remaining notes are on the crystal's structure and ground state.", "The gap in r²SCAN is typically 20 to 30% too narrow, by our tests."], "caution": "Some of these results are doubtful; see the notes after them.", "structure": {"cell": {"a": 3.995, "c": 6.586}, "sites": [["Mg", "1a", 0, 0, 0], ["Zn", "1b", "1/3", "2/3", 0.4793], ["Se", "1b", "1/3", "2/3", 0.8512], ["S", "1a", 0, 0, 0.3727]], "relaxed_in": "r²SCAN", "starting_structure": "a calculated one from the Open Quantum Materials Database"}, "values": {"host_band_gap_eV": 2.86, "stable_charges": null, "transition_levels": [{"charges": "+1/-1", "above_valence_band_eV": null, "below_conduction_band_eV": null}]}, "ground_state": {"method": "r²SCAN", "program": "our DFT code", "energy_above_hull_meV_per_atom": 86, "magnetic_order": "none"}, "notes_on_the_results": {"notes": ["VASP then ran HSE06 on three of the defect's structures and on the perfect cell, with the atoms held. Those are the states that were stable in r²SCAN or might become so, and the hybrid hasn't tested any other charge. The valence-band top is the perfect cell's highest level, moved by r²SCAN's step from its k-point to the true top, and the gap of 2.9 eV is HSE06's by our DFT code.", "As the Fermi level rises through the gap, the defect's charge seems to go from +1 to −1. (+1/−1) isn't settled: at a charge of 0, the study in r²SCAN, with self-interaction taken out, traps its hole, and the hybrid binds it less than that study does, and by under 0.6 eV if at all, on a structure from that study. Whatever that state's energy, the charges +1 and −1 cross 0.50 eV above the valence-band top and 2.36 eV below the conduction-band bottom, so the acceptor level is at least that deep. The charge of +1 may not be stable at all, since the state at a charge of 0 may lie lower.", "Counting from the valence-band top, the study from r²SCAN's energies, in the same gap, has (+1/0) unsettled at 0.21 eV; (0/−1) at 0.57 eV. That study's energy at a charge of 0 isn't plain r²SCAN's, whose self-interaction tends to spread a carrier. The trapped hole's energy is taken from its orbital, as calculated in the same structure without that carrier.", "At a charge of −1, it has 3 S at 2.50 to 2.56 Å and 1 Se at 2.52 Å, where Zn had 3 S at 2.41 Å and 1 Se at 2.45 Å. At a charge of +1, it has 3 S at 2.34 to 2.49 Å and 1 Se at 2.41 Å, where Zn had 3 S at 2.41 Å and 1 Se at 2.45 Å, and lies 0.4 Å off the site, and 2 S atoms have moved 1.0 to 1.1 Å off their sites, and two S have formed a bond of 2.12 Å.", "With self-interaction taken out, the study in r²SCAN traps a hole 0.57 eV from the valence-band top, at a charge of 0. Methods can differ by half an eV or more on such a carrier, even on one structure.", "These further numbers aren't settled. A state at a charge of 0 isn't counted, since a carrier is bound less than in r²SCAN with its self-interaction taken out. If it is counted, then by HSE06's own states, at +1, 0 and −1, the metastable (0/−1) lies 0.23 eV above the valence-band top.", "HSE06 often makes so wide a gap too narrow, by a few tenths of an eV or, in the widest, by over 2 eV, so levels may lie further from one edge or both than is given, and one just inside the true gap may be missed."]}, "run_times": {"this_property": ["Our DFT code, r²SCAN single point (4 atoms, 144 k-points): 6 s on 4 vCPUs (AMD EPYC).", "Our DFT code, HSE06 single point (4 atoms, 144 k-points): 11 s on 16 vCPUs (AMD EPYC).", "Our DFT code, r²SCAN single point with band energies (4 atoms, 243 k-points, bands at 4 k-points): 6 s on 4 vCPUs (AMD EPYC).", "Our DFT code, r²SCAN DFPT Γ-point phonons, permittivity and Born charges with their ground state (4 atoms, 196 k-points, further k-points of its own for the field's response): 20 s on 4 vCPUs (AMD EPYC).", "pydefect, finite-size charge corrections, 15 runs: 2 to 3 s each on 4 vCPUs, summing to 40 s.", "Its runs, timed or not, include those on the perfect crystal, and the semilocal search for the defect's structures."]}}